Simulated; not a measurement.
{"formula": "Ti(N3)Cl3", "space_group": "P-1", "property": "lattice thermal conductivity", "of": {"temperature_K": 600}, "method": {"name": "the phonons' Boltzmann equation with three-phonon, four-phonon and isotope scattering, and wave-like tunnelling between branches, on forces from r²SCAN+rVV10", "program": "The DFT code, phono3py 4.13 and FourPhonon 1.3, with our own scripts for the force constants", "known_error": "In our tests near 300 K, some in PBEsol, crystals that were too anharmonic for this method or had imaginary modes came out at 0.3 to 4 times the measured value."}, "notes": ["An element's sites are numbered in the order in which the structure lists them.", "Wavevectors q are in the reciprocal axes of the conventional cell.", "The remaining notes are on the crystal's structure and ground state.", "r²SCAN makes azides too stable beside N₂. So an azide can seem stable though the real one would release energy by giving off N₂.", "The gap in r²SCAN+rVV10 is typically 20 to 30% too narrow, by our tests."], "caution": "Some of these results are doubtful; see the notes after them.", "values": {"conductivity_W_per_m_K": null}, "structure": {"cell": {"a": 5.783, "b": 6.569, "c": 7.461, "alpha": 87.66, "beta": 82.78, "gamma": 79.11}, "sites": [["Ti", "2i", 0.2184, 0.4309, 0.1362], ["N", "2i", 0.1102, 0.3852, 0.8783], ["N", "2i", 0.2136, 0.2529, 0.7697], ["N", "2i", 0.3107, 0.1323, 0.6702], ["Cl", "2i", 0.1189, 0.1445, 0.2554], ["Cl", "2i", 0.2617, 0.583, 0.3857], ["Cl", "2i", 0.3922, 0.7351, 0.9621]], "relaxed_in": "r²SCAN+rVV10", "starting_structure": "a measured one from the Crystallography Open Database"}, "ground_state": {"method": "r²SCAN+rVV10", "program": "dft", "energy_above_hull_meV_per_atom": 268, "magnetic_order": "none"}, "notes_on_the_results": {"notes": ["The conductivity isn't settled, since the calculation gives its phonons a mean width of 36.2% of their frequencies, counting none as over 100%, which is too wide for the method, whose limit is 8%. That width may be the method's error, since the crystal has stiff bonds, with phonons up to 2222 cm⁻¹, and where such bonds swing, as in a molecular ion, this method can overstate four-phonon scattering. Without four-phonon scattering, whose calculated rates are unsure once they are so high, the mean width would be 6.3%. The fitted force constants give no imaginary phonon.", "Much of the heat would pass by tunnelling between modes, which this method overestimates in a crystal of weakly bound layers, chains or molecules. The solution itself came to 0.82 W/(m K), as a mean over directions. That and the figures below may be far off, and count as no values. In our tests, crystals that were too anharmonic mostly came out at 0.4 to 0.9 times their measured conductivities, but CuI at 4 times. The force constants were fitted to the forces in 142 randomly displaced supercells, with Born charges found by perturbation theory with r²SCAN.", "By direction, the solution came to 0.73 W/(m K) along a, 0.79 along b and 0.83 along c, and its principal values are 0.36, 0.63 and 1.48. The lowest lies 43° from the normal to a and c. The lowest isn't settled, since much of it is tunnelling between modes, which this method overestimates across weakly bound layers or chains. The middle principal value, 0.63, may be too high, since 54% of it is tunnelling between modes, which this method overestimates across weakly bound chains or molecules.", "The heat capacity is 1.88 MJ/(m³ K). In displacements as large as classical thermal motion's, the cubic forces are 22% of the harmonic ones. The strongest bonds set that figure, which says little of a loosely held atom. Over all the modes, most of which carry little heat, the phonons' widths are on average 36.2% of their frequencies, and would be 6.3% without four-phonon scattering. Four-phonon collisions make 47% of the scattering of those that carry the heat.", "Half of the heat is carried by phonons below 35 cm⁻¹, and nine tenths below 407, in a spectrum that reaches 2222 and whose widest gap runs from 1317 to 2202. Half is carried by free paths of over 2.7 nm, in modes that hold 0.60% of the heat capacity. Half is carried by phonons that are faster than 2.0 km/s, and half by those that live longer than 1.3 ps. These medians follow whichever modes still carry the heat, so more scattering can raise them.", "By frequency, in steps of 50 cm⁻¹ from zero, the shares of the heat are 73, 9, 2, 3, 1, 0, 1, 1, 5 and 5%. By branch, counted from the lowest at each wavevector, the first 6 carry 18, 26, 34, 2, 1 and 0%, and the other 36 together 18%.", "These are the 8 modes with the largest shares of the heat on this mesh of 567 wavevectors, each with its number of equivalent wavevectors, its frequency, speed and lifetime, and their joint share: branch 3 at q = (1/9, 0, 0), ×2, 29 cm⁻¹, 4.3 km/s, 4.7 ps, 5.1%; branch 2 at q = (1/9, 0, 0), ×2, 18 cm⁻¹, 2.8 km/s, 8.4 ps, 3.8%; branch 3 at q = (1/9, 1/9, 0), ×2, 33 cm⁻¹, 4.3 km/s, 2.8 ps, 2.8%; branch 2 at q = (0, 0, 1/7), ×2, 16 cm⁻¹, 2.6 km/s, 6.7 ps, 2.6%; branch 3 at q = (1/9, 0, 1/7), ×2, 36 cm⁻¹, 4.0 km/s, 2.6 ps, 2.2%; branch 3 at q = (1/9, 1/9, 1/7), ×2, 36 cm⁻¹, 4.2 km/s, 2.4 ps, 2.1%; branch 3 at q = (0, 0, 1/7), ×2, 18 cm⁻¹, 2.9 km/s, 3.7 ps, 1.7%; branch 3 at q = (0, 1/9, 0), ×2, 15 cm⁻¹, 2.6 km/s, 4.6 ps, 1.5%. The modes nearest Γ also stand for the longer waves that the mesh misses, so their shares, and those of the lowest frequencies, depend on the mesh. The four-phonon rates are sampled at random, so the lifetime and share of a mode that is scattered mostly that way can be far off.", "It would be 34% higher without four-phonon scattering, the same with one isotope of each element, and the same by relaxation times, which treat every collision as resisting the flow. Tunnelling between modes gives 79% of it, or 0.65 W/(m K), which is left out of the shares of the heat above. Our own correction for the longest sound waves, which phono3py's mesh samples poorly, gives 3% of the conductivity. In grains of 100 nm, whose walls scatter every phonon, it is 0.81 W/(m K), or 99% as much. That includes 0.65 W/(m K) of tunnelling, which was calculated again with the walls' scattering added to the modes' widths. Of the heat in those grains, tunnelling aside, half is carried below 36 cm⁻¹ and nine tenths below 417, and the lowest three branches carry 77%. Tunnelling isn't calculated again for the mean values without four-phonon scattering and with one isotope of each element, but is held at 0.65 W/(m K).", "By the fitted force constants, the lowest optical mode at Γ is 66 cm⁻¹, with 71% of its kinetic energy on Cl (33% on Cl2 and 28% on Cl1), 16% on Ti and 13% on N; and the lowest mode of the waves that double the cell, at q = (0, 0, 1/2), is 23 cm⁻¹, with 51% of its kinetic energy on Cl (22% on Cl3 and 18% on Cl1), 29% on Ti and 20% on N. Under 40 cm⁻¹ the fit can be off by tens of cm⁻¹, and can hide a weak instability. A mode can be low because its atoms are heavy, so these shares needn't show which atom is held most loosely.", "At 600 K its phonons are strongly damped. Heat then also shifts their frequencies, which is left out, and can change the value by a third or more. The widths and the four-phonon share may be too high, and the conductivity too low, since the crystal has stiff bonds, with phonons up to 2222 cm⁻¹, and where such bonds swing, as in a molecular ion, this method can overstate four-phonon scattering.", "A separate calculation of its harmonic spectrum, by frozen waves, found no imaginary mode at its own wavevectors."]}, "run_times": {"this_property": ["Drawing of randomly displaced supercells: 2 s on 4 vCPUs (AMD EPYC).", "r²SCAN+rVV10 single point, 130 runs: from 5 s (56 atoms, 4 k-points) to 17 s (56 atoms, 2×2×2 k-mesh) on 16 vCPUs, summing to 21 min.", "r²SCAN+rVV10 single point, 16 runs (42 atoms, 4 k-points): 10 to 15 s each on 4 vCPUs (AMD EPYC), summing to 3.3 min.", "r²SCAN DFPT permittivity and Born charges with their ground state (14 atoms, 60 k-points, further k-points of its own for the field's response): 13 s on 16 vCPUs (AMD EPYC).", "phono3py and FourPhonon, phonon Boltzmann transport with three-phonon scattering and randomly sampled four-phonon processes, after a fit of force constants to given forces (14 atoms, 567 three-phonon q-points): 11 min on 16 vCPUs (AMD EPYC).", "Together these used 8.8 vCPU-hours."]}}